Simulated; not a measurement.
{"formula": "Ca3WO6", "space_group": "C2/m", "property": "refractive index and optical absorption", "method": {"name": "r²SCAN by independent particles, moved to HSE06's gap, without excitons, local fields, phonons or spin–orbit coupling", "program": "dft", "known_error": "In our tests on 54 crystals with direct gaps over 1.2 eV, it missed the refractive index measured below the gap by 3% on average, while Abbe numbers were about a quarter too high, and absorption near the edge was often only half the measured."}, "notes": ["If p, d or f levels of W form a band edge, spin–orbit coupling mixes them, which can brighten a weak or forbidden transition, though not one that parity forbids, and can shrink the spread between polarisations.", "The onsets share the error of HSE06's gap. In our tests on 35 oxides of early transition metals to which it gave over 4 eV, HSE06's gap was always wider than the measured one, mostly an edge of absorption, by 1.0 eV on average.", "Coordinates of k are in the reciprocal axes of the conventional cell.", "The remaining notes are on the crystal's structure and ground state.", "In a wide-gap oxide of Ti, V, Nb, Ta, Mo or W, the gap in r²SCAN is typically 0 to 15% below the measured edge of absorption, by our tests."], "caution": "The crystal's structure or ground state is in some doubt; see the notes after the results.", "values": {"refractive_index_at_long_wavelengths": 2.01, "electronic_permittivity": 4.05, "refractive_index_at_589_nm": 2.06, "refractive_index_at_589_nm_by_polarisation": {"along b": 2.05, "at 24° from c": 2.06, "at 58° from a": 2.09}, "birefringence_at_long_wavelengths": 0.033, "birefringence_at_589_nm": 0.039, "abbe_number": 27, "onset_of_direct_absorption_at_1_per_μm_eV": 4.91, "onset_above_band_gap_eV": 0.3, "onset_of_direct_absorption_at_10_per_μm_eV": 5.06, "direct_absorption_at_589_nm_per_μm": 0, "efficiency_of_an_ideal_solar_cell_0.5_μm_thick_by_direct_absorption_percent": 0.0}, "structure": {"cell": {"a": 9.716, "b": 5.713, "c": 5.663, "beta": 123.69}, "sites": [["Ca", "2a", 0, 0, 0], ["Ca", "4i", 0.2467, 0, 0.7169], ["W", "2d", 0, 0.5, 0.5], ["O", "4i", 0.2813, 0, 0.1568], ["O", "8j", 0.0703, 0.2652, 0.3455]], "relaxed_in": "r²SCAN", "starting_structure": "a calculated one from the Alexandria database"}, "ground_state": {"method": "r²SCAN", "program": "dft", "energy_above_hull_meV_per_atom": 44, "magnetic_order": "none"}, "notes_on_the_results": {"notes": ["Every transition is moved up by 1.05 eV, which makes the least direct gap 4.62 eV, as in HSE06. That is also its band gap, to within 0.02 eV.", "The transition across r²SCAN's least direct gap, at the zone-boundary point k = (1, 0, 0), is forbidden or nearly so: its Kane energy 2|p|²/m is under 0.01 eV. The first transition at that point whose mean Kane energy is 1 eV or more lies 1.54 eV higher.", "Some polarisation reaches 1 per μm at 4.84 eV, and at 4.96 eV all of them do, a spread of 0.11 eV. The first polarisation lies along b and the last at 53° from c, 90° apart.", "Up to 12 eV, the mean ε₂, smoothed, has peaks of 6.0 at 5.7 eV and 4.9 at 9.3 eV.", "The remaining notes are on the crystal's structure and ground state.", "The crystal lies 44 meV per atom above another structure of this formula, one from the Materials Project in space group R-3.", "Another structure of this formula, a measured one (COD 1563081) in space group P2_1/c, lies 35 meV per atom below the crystal."]}, "run_times": {"this_property": ["HSE06 single point with band energies (10 atoms, 48 k-points, bands at 5 k-points): 16 s on 16 vCPUs (AMD EPYC).", "r²SCAN single point with independent-particle optics, 2 runs (10 atoms, 5×5×5 k-mesh): 15 s (1 k-point for the optics, 38 empty bands) and 3.0 min (50 empty bands) on 4 vCPUs (AMD EPYC).", "Together these used 17 vCPU-minutes."]}}